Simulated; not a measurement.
{"step": "cyclo[CCCHCHCHCH]* → CCHCHCHCHC*", "face": "Mo₅Si₃(110)", "about": "Part of a network of reactions for the thermal atomic layer deposition of Mo5Si3 on itself. The slab was cut from the crystal at rev-vdW-DF2's lattice (a = 9.661, c = 4.905 Å), and is 6.8 Å thick, with its lowest 39% of atoms held and Si outermost. In rev-vdW-DF2 it had the lowest surface energy of 18 endings of 3 low-index faces that aren't polar, each in its smallest cell, at chemical potentials midway between those of the film's equilibria with its two neighbouring solids. In rev-vdW-DF2's tests of this slab with Cl, CO and an adatom, a finer k-mesh than the energies' moved an energy of adsorption by up to 0.01 eV (0.7%), a wider cell (where the site was the same) by 0.010 eV (0.5%), and more held layers by 0.11 eV (5.8%), where the percentages are of those energies' mean size.", "method": "Plane-wave PAW DFT in our DFT code. rev-vdW-DF2 made the structures and vibrations, from starts that learned potentials proposed, and r²SCAN+rVV10, optB88-vdW and RPBE are single points on those structures. optB88-vdW is close kin to rev-vdW-DF2, so their agreement shows little, and RPBE has no dispersion, so it binds large fragments too weakly. A star marks what is adsorbed. Each fragment is alone in its cell on a clean face, where a film that grows is crowded and rough. Energies are electronic, with no zero-point energy unless they say so. The slab is Mo30Si24, with its lowest 21 atoms held, in a cell of 1.01 nm² by 25 Å, with a dipole correction. Its k-mesh is 2×2 shifted for structures and 3×3 for energies, which are extrapolated from a Gaussian smearing of 0.2 eV. Each energy had a search for lower electronic states. rev-vdW-DF2's also tested for a magnet, and the other methods have spin only where it found one. Wavenumbers are with the slab held still, so by the reduced mass the stretch of a bond to one of its atoms is too low, by up to about half where that atom is much the lighter. Reactants and products are each at their lowest found, and apart, from runs that aren't among those timed here. Atoms count as bonded within 1.22 times the sum of their covalent radii plus 0.1 Å, and hollows of different stacking aren't told apart.", "search": "The learned potential PET-MAD began 18 scans and 40 guesses with the bonds half made, and refined the lowest, which it also tried at 24 other places. Another learned potential climbed from 32 copies of the lowest tops. DFT tried 3 of the lowest paths, and a lower one may exist. Moves between sites and conformers are taken to be faster than the step. One calculator jumped between all these structures, which is the likely cause of any warning on its trajectory's energy.", "known_errors": ["Against 15 barriers of small molecules on Ru, Rh, Ir and NiAl, derived from measurements (three are those of functionals that match molecular beams, one of them RPBE), the mean absolute error was 0.41 eV (46% of the mean size) in rev-vdW-DF2, 0.50 (55%) in r²SCAN+rVV10, 0.35 (39%) in optB88-vdW and 0.16 (18%) in RPBE. On average rev-vdW-DF2 put the 7 from the gas 0.56 eV (77%) too low, the 5 splittings on the surface 0.29 eV (31%) too low and the 3 recombinations 0.28 eV (22%) too high. In rev-vdW-DF2, 29 differences between them of over 0.2 eV (0.87 on average) were 58% off, and 86% had the right sign. So rev-vdW-DF2 missed our pass mark (0.2 eV and 25%, with differences under 50% off and 85% right in sign). RPBE met it. Trends between faces are barely tested. No measured case had a halogen, a precursor or a large ligand, or was on Mo or a silicide.", "A random 162 steps were searched again on PET-MAD alone, about three times as hard and from another seed. In rev-vdW-DF2 its top was over 0.1 eV lower (about 14% of a typical barrier) in 24, and that much higher in 11. Only 10 of the lower ones were converged saddles that lead to the products, and those were at most 0.5 eV lower.", "As a test of the program alone, VASP made r²SCAN+rVV10 single points on the same structures for 1099 steps of smaller fragments without spin. Its barriers differed from our DFT code's by a mean 0.004 eV (0.6% of their mean size), and by at most 0.03."], "outcome": "The top is a saddle that was converged on DFT's forces, with a negative curvature along its mode. DFT relaxations from its two sides gave the structures before and after it. Those could stop at 0.05 eV/Å, so either may be a shelf and no true minimum.", "top_above_the_reactants_eV": {"rev-vdW-DF2": 1.52, "r²SCAN+rVV10": 1.71, "optB88-vdW": 1.61, "RPBE": 1.77, "range": "0.25 eV, 15% of their mean size (0.19 eV without RPBE)"}, "reaction_energy_eV": {"rev-vdW-DF2": 0.61, "r²SCAN+rVV10": 0.55, "optB88-vdW": 0.67, "RPBE": 0.95, "range": "0.40 eV, 58% of their mean size (0.12 eV without RPBE)", "signs": "agree"}, "rates": {"about": "By transition-state theory, at kT/h over the highest in free energy of the top and the two sides, with no tunnelling, diffusion or count of equivalent paths. Where two fragments meet, a constant is per site, and is to be multiplied by both coverages. The adsorbate's atoms vibrate harmonically on a rigid slab, with imaginary modes and those under 50 cm⁻¹ raised to that, which understates the entropy of what is loosely bound.", "°C": [200, 300, 400], "forward": {"rev-vdW-DF2_zero_point_change_to_the_top_eV": -0.15, "rev-vdW-DF2_prefactor_over_the_top_at_300_°C_per_s": "1.7e+13", "log10_rate_constant_per_s": {"rev-vdW-DF2": [-1.5, 1.1, 3.0], "r²SCAN+rVV10": [-3.5, -0.5, 1.6], "optB88-vdW": [-2.5, 0.4, 2.4], "RPBE": [-4.2, -1.0, 1.2], "range": [2.7, 2.1, 1.8], "range_without_RPBE": [2.0, 1.6, 1.4]}}, "backward": {"rev-vdW-DF2_zero_point_change_to_the_top_eV": -0.08, "rev-vdW-DF2_prefactor_over_the_top_at_300_°C_per_s": "8.0e+13", "log10_rate_constant_per_s": {"rev-vdW-DF2": [4.9, 6.6, 7.8], "r²SCAN+rVV10": [2.3, 4.4, 5.9], "optB88-vdW": [4.6, 6.3, 7.5], "RPBE": [5.9, 7.4, 8.4], "range": [3.6, 3.0, 2.5], "range_without_RPBE": [2.6, 2.2, 1.9]}}}, "in_rev-vdW-DF2": {"apart": {"cyclo[CCCHCHCHCH]*": "C to 1 Mo and 1 Si (×2)", "CCHCHCHCHC*": "C to 1 Mo and 2 Si (×2); C to 1 Mo (×2)"}, "along_the_path": {"before": {"eV_against_the_top_on_the_structures_mesh": -1.31, "parting_C1–C2_Å": 1.42, "bonded": "C to 2 Mo; C to 1 Si"}, "top": {"eV_against_the_top_on_the_structures_mesh": 0.0, "parting_C1–C2_Å": 2.14, "bonded": "C to 2 Mo and 1 Si (×2)"}, "after": {"eV_against_the_top_on_the_structures_mesh": -0.31, "parting_C1–C2_Å": 2.62, "bonded": "C to 2 Mo and 1 Si (×2)"}}, "at_the_top": {"bonds_to_the_slab_Å": {"C1–Si(s)": [1.96], "C1–Mo(s)": [2.18, 2.19], "C2–Si(s)": [1.96], "C2–Mo(s)": [2.18, 2.19]}, "own_bonds_Å": {"C2–C3": 1.43, "C3–C5": 1.37, "C5–C7": 1.41, "C1–C9": 1.43, "C7–C9": 1.37}, "bader_charge_e": -1.88, "bader_charges_e": {"C1": -0.98, "C2": -0.98, "C3": -0.01, "C5": -0.01, "C7": -0.01, "C9": -0.01}, "work_function_eV": {"clean": 4.92, "with_it": 4.57}, "d_band_centre_of_the_bonded_atoms_when_clean_eV": -0.32, "largest_move_of_a_slab_atom_Å": 0.16, "wavenumbers_cm-1": "267i 77 81 134 238 277 294 305 321 460 558 585 674 766 857 906 938 961 1065 1129 1212 1233 1371 1388 1484 1548 3009 3012 3072 3087", "structure_Å": "C1 0.00 0.00 0.42; C2 1.58 -1.45 0.42; C3 1.82 -1.79 1.78; H4 2.56 -2.59 1.94; C5 1.27 -1.24 2.91; H6 1.60 -1.63 3.87; C7 0.31 -0.21 2.91; H8 -0.03 0.18 3.87; C9 -0.25 0.34 1.78; H10 -0.98 1.15 1.94; Si(s) -1.05 0.97 -0.92; Mo(s) 1.76 0.31 -0.86; Mo(s) -0.18 -1.76 -0.86; Si(s) 2.62 -2.42 -0.92"}}, "run_times": ["a search for a fragment's poses with the learned potential PET-MAD (64 atoms): 494 s on 16 vCPUs (Intel Xeon).", "a search for a step's saddles with the learned potential PET-MAD (64 atoms): 1,031 s on 16 vCPUs (Intel Xeon).", "rev-vdW-DF2 search for a saddle and its ends in our DFT code, with the learned potential PET-MAD choosing the steps, 2 runs (64 atoms): 593 to 658 s each on 16 vCPUs (AMD EPYC, Intel Xeon).", "rev-vdW-DF2 relaxation of a slab in our DFT code (54 atoms): 20 s on 16 vCPUs (AMD EPYC).", "rev-vdW-DF2 single point on a slab in our DFT code, with a search for lower electronic states, 3 runs (54 to 64 atoms): 17 to 256 s each on 16 vCPUs (AMD EPYC, Intel Xeon).", "r²SCAN+rVV10 single point on a slab in our DFT code, with a search for lower electronic states, 2 runs (54 to 64 atoms): 51 to 91 s each on 16 vCPUs (AMD EPYC).", "optB88-vdW single point on a slab in our DFT code, with a search for lower electronic states, 2 runs (54 to 64 atoms): 41 to 49 s each on 16 vCPUs (AMD EPYC, Intel Xeon).", "RPBE single point on a slab in our DFT code, with a search for lower electronic states, 2 runs (54 to 64 atoms): 27 to 41 s each on 16 vCPUs (AMD EPYC, Intel Xeon).", "searches for saddles and their ends with a learned potential, and not DFT (64 atoms): 21 s on one shared H100.", "rev-vdW-DF2 force constants of an adsorbate by finite differences in our DFT code, 2 runs (64 atoms): 934 to 1,031 s each on 16 vCPUs (Intel Xeon)."]}